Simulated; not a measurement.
{"series": "on amorphous SiO₂ with 4.1 OH per nm²: TaCl₅ loses one Cl after another, the first as it arrives from the gas", "what_changes": "the number of ligands already lost", "about": "These values are gathered from the members' own records, and the series may have further members that aren't given here. A pair of members is compared in the methods that have both. The methods disagree on it if two put it in opposite orders, each by more than any stated margin, and it's otherwise too close to tell if one is within that margin. Signs are counted likewise. A percentage is null where the mean size is within the margin. Agreement between methods doesn't show that they're right.", "quantities": [{"quantity": "the barrier from the lowest earlier minimum on the surface to the saddle, in eV", "methods_and_checks": ["Plane-wave PAW DFT on slabs in the DFT code, with no zero-point terms. A learned potential proposed the structures, r²SCAN+rVV10 converged them, and any other method is a single point on those. This sort of step missed our check against measurements. Against 4 measured apparent activation energies, of silanes with silica's OH and of water with Al–CH₃, with zero-point terms added, r²SCAN+rVV10 was off by 0.27 eV on average (31% of their mean size), and too low in 2. On the same structures the error was 0.26 eV (30%) in HSE06-D3(BJ), 0.28 eV (33%) in rev-vdW-DF2, 0.48 eV (56%) in RPBE. Of 5 differences over 0.3 eV between those cases, r²SCAN+rVV10 had the right sign in 3, and was off by 0.45 eV (55%) on average. One reference was measured in supercritical CO₂, and one is our slope through two measured rates. No barrier of a metal precursor, or on a nitride, was checked. As a rough test of energies, one molecule's ligand exchanges in r²SCAN+rVV10 released this share of a whole cycle's measured heat, which includes the film's condensation: 72% for Al₂O₃. RPBE has no dispersion term, so can put a state that dispersion binds, as it does a large adsorbed molecule, far too high. The methods' agreement is therefore also counted without it."], "members": [{"member": "1", "note": "Its own record lists a doubt. Its first exchange was kept to paired silanols, and so may be at another site than that exchange's own record has. Its path starts with a bond already parted, so its barrier may be only a later part's. It lies at whichever site of one amorphous patch its own search chose, so a difference from another member can be that of their sites. Its saddle is very loose, or another motion's.", "r²SCAN+rVV10": 0.49, "HSE06-D3(BJ)": 0.48, "rev-vdW-DF2": 0.46, "RPBE": 0.35, "ωB97M-V": 0.49}, {"member": "2", "note": "Its own record lists a doubt. Its step draws two distant sites together, and its energies may be far lower at a closer pair. Its first exchange was kept to paired silanols, and so may be at another site than that exchange's own record has. It lies at whichever site of one amorphous patch its own search chose, so a difference from another member can be that of their sites.", "r²SCAN+rVV10": 1.13, "HSE06-D3(BJ)": 1.21, "rev-vdW-DF2": 1.04, "RPBE": 1.3, "ωB97M-V": 1.24}], "agreement": {"margin": 0.03, "all methods but RPBE": {"on_each_member's_sign": {"agree": 2, "disagree": 0}, "on_each_pair's_order": {"agree": 1, "disagree": 0}}, "all methods": {"on_each_member's_sign": {"agree": 2, "disagree": 0}, "on_each_pair's_order": {"agree": 1, "disagree": 0}}, "HSE06-D3(BJ) against r²SCAN+rVV10": {"on_each_member's_sign": {"agree": 2, "disagree": 0}, "on_each_pair's_order": {"agree": 1, "disagree": 0}, "mean_difference": 0.035, "mean_absolute_difference_as_percent_of_the_mean_size": 5.6, "mean_absolute_difference_in_changes_between_members_as_percent_of_their_mean_size": 14.1}, "rev-vdW-DF2 against r²SCAN+rVV10": {"on_each_member's_sign": {"agree": 2, "disagree": 0}, "on_each_pair's_order": {"agree": 1, "disagree": 0}, "mean_difference": -0.06, "mean_absolute_difference_as_percent_of_the_mean_size": 7.4, "mean_absolute_difference_in_changes_between_members_as_percent_of_their_mean_size": 9.4}, "ωB97M-V against r²SCAN+rVV10": {"on_each_member's_sign": {"agree": 2, "disagree": 0}, "on_each_pair's_order": {"agree": 1, "disagree": 0}, "mean_difference": 0.055, "mean_absolute_difference_as_percent_of_the_mean_size": 6.8, "mean_absolute_difference_in_changes_between_members_as_percent_of_their_mean_size": 17.2}, "RPBE against r²SCAN+rVV10": {"on_each_member's_sign": {"agree": 2, "disagree": 0}, "on_each_pair's_order": {"agree": 1, "disagree": 0}, "mean_difference": 0.015, "mean_absolute_difference_as_percent_of_the_mean_size": 19.1, "mean_absolute_difference_in_changes_between_members_as_percent_of_their_mean_size": 48.4}}}, {"quantity": "the largest rise on the whole way from the reactants to the products, any desorption included, in eV", "methods_and_checks": ["Plane-wave PAW DFT on slabs in the DFT code, with no zero-point terms. A learned potential proposed the structures, r²SCAN+rVV10 converged them, and any other method is a single point on those. This sort of step missed our check against measurements. Against 4 measured apparent activation energies, of silanes with silica's OH and of water with Al–CH₃, with zero-point terms added, r²SCAN+rVV10 was off by 0.27 eV on average (31% of their mean size), and too low in 2. On the same structures the error was 0.26 eV (30%) in HSE06-D3(BJ), 0.28 eV (33%) in rev-vdW-DF2, 0.48 eV (56%) in RPBE. Of 5 differences over 0.3 eV between those cases, r²SCAN+rVV10 had the right sign in 3, and was off by 0.45 eV (55%) on average. One reference was measured in supercritical CO₂, and one is our slope through two measured rates. No barrier of a metal precursor, or on a nitride, was checked. As a rough test of energies, one molecule's ligand exchanges in r²SCAN+rVV10 released this share of a whole cycle's measured heat, which includes the film's condensation: 72% for Al₂O₃. RPBE has no dispersion term, so can put a state that dispersion binds, as it does a large adsorbed molecule, far too high. The methods' agreement is therefore also counted without it."], "members": [{"member": "1", "note": "Its own record lists a doubt. Its first exchange was kept to paired silanols, and so may be at another site than that exchange's own record has. Its path starts with a bond already parted, so its barrier may be only a later part's. It lies at whichever site of one amorphous patch its own search chose, so a difference from another member can be that of their sites.", "r²SCAN+rVV10": 0.9, "HSE06-D3(BJ)": 0.81, "rev-vdW-DF2": 0.75, "RPBE": 0.35, "ωB97M-V": 0.83}, {"member": "2", "note": "Its own record lists a doubt. Its step draws two distant sites together, and its energies may be far lower at a closer pair. Its first exchange was kept to paired silanols, and so may be at another site than that exchange's own record has. It lies at whichever site of one amorphous patch its own search chose, so a difference from another member can be that of their sites.", "r²SCAN+rVV10": 1.13, "HSE06-D3(BJ)": 1.21, "rev-vdW-DF2": 1.04, "RPBE": 1.3, "ωB97M-V": 1.24}], "agreement": {"margin": 0.03, "all methods but RPBE": {"on_each_member's_sign": {"agree": 2, "disagree": 0}, "on_each_pair's_order": {"agree": 1, "disagree": 0}}, "all methods": {"on_each_member's_sign": {"agree": 2, "disagree": 0}, "on_each_pair's_order": {"agree": 1, "disagree": 0}}, "HSE06-D3(BJ) against r²SCAN+rVV10": {"on_each_member's_sign": {"agree": 2, "disagree": 0}, "on_each_pair's_order": {"agree": 1, "disagree": 0}, "mean_difference": -0.005, "mean_absolute_difference_as_percent_of_the_mean_size": 8.4, "mean_absolute_difference_in_changes_between_members_as_percent_of_their_mean_size": 73.9}, "rev-vdW-DF2 against r²SCAN+rVV10": {"on_each_member's_sign": {"agree": 2, "disagree": 0}, "on_each_pair's_order": {"agree": 1, "disagree": 0}, "mean_difference": -0.12, "mean_absolute_difference_as_percent_of_the_mean_size": 11.8, "mean_absolute_difference_in_changes_between_members_as_percent_of_their_mean_size": 26.1}, "ωB97M-V against r²SCAN+rVV10": {"on_each_member's_sign": {"agree": 2, "disagree": 0}, "on_each_pair's_order": {"agree": 1, "disagree": 0}, "mean_difference": 0.02, "mean_absolute_difference_as_percent_of_the_mean_size": 8.9, "mean_absolute_difference_in_changes_between_members_as_percent_of_their_mean_size": 78.3}, "RPBE against r²SCAN+rVV10": {"on_each_member's_sign": {"agree": 2, "disagree": 0}, "on_each_pair's_order": {"agree": 1, "disagree": 0}, "mean_difference": -0.19, "mean_absolute_difference_as_percent_of_the_mean_size": 35.5, "mean_absolute_difference_in_changes_between_members_as_percent_of_their_mean_size": 313.0}}}, {"quantity": "the reaction energy, in eV", "methods_and_checks": ["Plane-wave PAW DFT on slabs in the DFT code, with no zero-point terms. A learned potential proposed the structures, r²SCAN+rVV10 converged them, and any other method is a single point on those. This sort of step missed our check against measurements. Against 4 measured apparent activation energies, of silanes with silica's OH and of water with Al–CH₃, with zero-point terms added, r²SCAN+rVV10 was off by 0.27 eV on average (31% of their mean size), and too low in 2. On the same structures the error was 0.26 eV (30%) in HSE06-D3(BJ), 0.28 eV (33%) in rev-vdW-DF2, 0.48 eV (56%) in RPBE. Of 5 differences over 0.3 eV between those cases, r²SCAN+rVV10 had the right sign in 3, and was off by 0.45 eV (55%) on average. One reference was measured in supercritical CO₂, and one is our slope through two measured rates. No barrier of a metal precursor, or on a nitride, was checked. As a rough test of energies, one molecule's ligand exchanges in r²SCAN+rVV10 released this share of a whole cycle's measured heat, which includes the film's condensation: 72% for Al₂O₃. RPBE has no dispersion term, so can put a state that dispersion binds, as it does a large adsorbed molecule, far too high. The methods' agreement is therefore also counted without it."], "members": [{"member": "1", "note": "Its own record lists a doubt. Its first exchange was kept to paired silanols, and so may be at another site than that exchange's own record has. Its path starts with a bond already parted, so its barrier may be only a later part's. It lies at whichever site of one amorphous patch its own search chose, so a difference from another member can be that of their sites.", "r²SCAN+rVV10": 0.72, "HSE06-D3(BJ)": 0.68, "rev-vdW-DF2": 0.61, "RPBE": 0.09, "ωB97M-V": 0.66}, {"member": "2", "note": "Its own record lists a doubt. Its step draws two distant sites together, and its energies may be far lower at a closer pair. Its first exchange was kept to paired silanols, and so may be at another site than that exchange's own record has. It lies at whichever site of one amorphous patch its own search chose, so a difference from another member can be that of their sites.", "r²SCAN+rVV10": 0.93, "HSE06-D3(BJ)": 0.93, "rev-vdW-DF2": 0.79, "RPBE": 0.66, "ωB97M-V": 0.89}], "agreement": {"margin": 0.03, "all methods but RPBE": {"on_each_member's_sign": {"agree": 2, "disagree": 0}, "on_each_pair's_order": {"agree": 1, "disagree": 0}}, "all methods": {"on_each_member's_sign": {"agree": 2, "disagree": 0}, "on_each_pair's_order": {"agree": 1, "disagree": 0}}, "HSE06-D3(BJ) against r²SCAN+rVV10": {"on_each_member's_sign": {"agree": 2, "disagree": 0}, "on_each_pair's_order": {"agree": 1, "disagree": 0}, "mean_difference": -0.02, "mean_absolute_difference_as_percent_of_the_mean_size": 2.4, "mean_absolute_difference_in_changes_between_members_as_percent_of_their_mean_size": 19.0}, "rev-vdW-DF2 against r²SCAN+rVV10": {"on_each_member's_sign": {"agree": 2, "disagree": 0}, "on_each_pair's_order": {"agree": 1, "disagree": 0}, "mean_difference": -0.125, "mean_absolute_difference_as_percent_of_the_mean_size": 15.2, "mean_absolute_difference_in_changes_between_members_as_percent_of_their_mean_size": 14.3}, "ωB97M-V against r²SCAN+rVV10": {"on_each_member's_sign": {"agree": 2, "disagree": 0}, "on_each_pair's_order": {"agree": 1, "disagree": 0}, "mean_difference": -0.05, "mean_absolute_difference_as_percent_of_the_mean_size": 6.1, "mean_absolute_difference_in_changes_between_members_as_percent_of_their_mean_size": 9.5}, "RPBE against r²SCAN+rVV10": {"on_each_member's_sign": {"agree": 2, "disagree": 0}, "on_each_pair's_order": {"agree": 1, "disagree": 0}, "mean_difference": -0.45, "mean_absolute_difference_as_percent_of_the_mean_size": 54.5, "mean_absolute_difference_in_changes_between_members_as_percent_of_their_mean_size": 171.4}}}]}